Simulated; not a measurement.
{"material": "amorphous Ge₀.₉Ga₀.₁O₁.₉₅ on monolayer WSe₂", "family": "amorphous insulators on monolayer channels", "design": {"channel": "WSe2", "host": "Ge", "guest": "Ga", "share": 0.1, "nitrogen": 0}, "what": "one periodic stack of amorphous Ge₀.₉Ga₀.₁O₁.₉₅ and monolayer WSe₂, with two interfaces", "formula": "Ga4W12Ge40H8O90Se24", "method": "A stack is periodic, with one perfect trigonal prismatic sheet of 12 formula units between the two faces of a film of the insulator. The film was melted and quenched alone by the learned potential PET-MAD, with every mass set to 25 u, and four hydrogens on each face, which extra anions balance (two H₂O in an oxide). Restraints kept it within 21 Å, the anions apart, and each hydrogen on an anion near its face. That potential, with D3's dispersion, laid the sheet on the film and set the stack's height. Then r²SCAN+rVV10 relaxed its atoms for up to about eight steps at Γ, and r²SCAN at one other k-point lined up the sheet and the film's middle by the potentials at their atoms. The insulator's edges are medians over 6 cells of the glass alone, which PET-MAD quenched and r²SCAN relaxed. They are from PBE0 with 1/ε∞ of exact exchange, in one snapshot of PET-MAD's zero-point and 300 K vibrations. The sheet is cut from the 2H crystal, as r²SCAN+rVV10 relaxes that. Its edges are the free sheet's in HSE06, each moved as spin–orbit coupling moves r²SCAN's. The code is our DFT code, but for the crystal, the spin–orbit shifts and the glass's ε∞, which are VASP's.", "check_against_measurements": {"summary": "This method failed its check, against 20 barriers for holes by photoemission on MoS₂ and WS₂ of one or more layers. A change of insulator was 1.31 eV off (root mean square), where 0.5 was allowed and predicting no change gives 1.28. The values were 1.0 eV off, and the worst, one each of TiO₂ and ZnO, 2.5 eV. Three changes of channel on silica were 0.95 eV off, against 0.57. Six conduction edges by internal photoemission were from 0.4 eV too low to 1.4 eV too high. These figures are from before hydrogen was tethered to the anions in the melt. The channel's gap, which the barrier for electrons subtracts, is unchecked, as are the density, the permittivity and the bonds.", "properties": {}}, "caveats": ["The barriers rest on the dipoles of the film's faces, which the potential and the assumed amount of hydrogen set, and the standard errors leave that out. The potential feels no long-range field, and nothing keeps a film unpolarised. So a stack's barriers are for the film's middle, between faces whose own can differ by 2 eV. An insulator that is grown on a sheet may meet it quite differently, and its screening of the sheet's gap isn't included.", "A stack has a gap if r²SCAN gives it over 0.3 eV at its one k-point. The others are averaged in, and the mean is unsound if they are the majority.", "By our own rule, a cell is partly crystallised if its cations' strongest Bragg peak is over half a perfect crystal's. Glassy ones have 0.15 to 0.4 of it, and some lie between.", "The hybrid's gaps of these glasses can miss those of real films by about 2 eV either way. Silica's is 9.9 eV against a measured 8.9 (Afanas'ev and Stesmans, 2000).", "The quick quench leaves defects in some films, such as molecules of water, or silicon with under four anions."], "this_stack": {"electron_barrier_ev": 0.052, "hole_barrier_ev": 4.812, "r2scan_gap_at_one_k_point_ev": 1.104}, "mean_of_all_stacks": {"electron_barrier_ev": -0.31, "hole_barrier_ev": 5.174, "percent_with_a_gap": 93.75}, "partly_crystallised": false, "strongest_bragg_peak_of_the_cations": 0.217, "closest_pair_across_without_hydrogen": {"atoms": "Se–O", "angstrom": 2.97}, "hydrogens_on_no_anion": 0, "quench_ps": 14.7, "structure_from_learned_potential": {"lattice_angstrom": [[11.424, 0.0, 0.0], [-5.712, 9.894, 0.0], [0.0, 0.0, 28.171]], "sites_fractional": [["W", 0.1727, 0.6756, 0.0546], ["Se", 0.8394, 0.3413, 0.996], ["Se", 0.8391, 0.3414, 0.1142], ["W", 0.3384, 0.0071, 0.0546], ["Se", 0.0056, 0.6746, 0.9956], ["Se", 0.006, 0.6745, 0.1139], ["W", 0.1726, 0.1741, 0.0553], ["Se", 0.839, 0.8412, 0.9962], ["Se", 0.8394, 0.8413, 0.1138], ["W", 0.3392, 0.5082, 0.0549], ["Se", 0.0061, 0.1749, 0.9965], ["Se", 0.0058, 0.1752, 0.1141], ["W", 0.5055, 0.8411, 0.0551], ["Se", 0.1724, 0.508, 0.996], ["Se", 0.1731, 0.5099, 0.1133], ["W", 0.5065, 0.3414, 0.0554], ["Se", 0.1721, 0.0078, 0.9957], ["Se", 0.1726, 0.0075, 0.1141], ["W", 0.6721, 0.6741, 0.0551], ["Se", 0.3405, 0.3409, 0.997], ["Se", 0.3389, 0.3417, 0.1142], ["W", 0.8387, 0.008, 0.0552], ["Se", 0.5058, 0.6744, 0.996], ["Se", 0.505, 0.6742, 0.1139], ["W", 0.6722, 0.1748, 0.0551], ["Se", 0.3398, 0.8411, 0.9958], ["Se", 0.3389, 0.8415, 0.1139], ["W", 0.8392, 0.5082, 0.055], ["Se", 0.5059, 0.1748, 0.9959], ["Se", 0.5045, 0.1738, 0.1135], ["W", 0.0061, 0.841, 0.055], ["Se", 0.6724, 0.5077, 0.996], ["Se", 0.6728, 0.5081, 0.1143], ["W", 0.006, 0.3422, 0.0551], ["Se", 0.6724, 0.008, 0.9961], ["Se", 0.672, 0.0081, 0.1141], ["O", 0.6582, 0.8378, 0.392], ["O", 0.841, 0.2774, 0.3502], ["O", 0.3827, 0.2458, 0.7595], ["O", 0.28, 0.4664, 0.5941], ["Ge", 0.3506, 0.015, 0.5628], ["O", 0.8258, 0.659, 0.6746], ["O", 0.5705, 0.6439, 0.6077], ["Ge", 0.2461, 0.0753, 0.7755], ["O", 0.9722, 0.9867, 0.4932], ["O", 0.0068, 0.331, 0.8499], ["Ge", 0.3458, 0.6995, 0.4164], ["O", 0.4124, 0.2337, 0.2313], ["O", 0.2732, 0.3531, 0.2774], ["Ge", 0.1962, 0.8597, 0.2719], ["O", 0.6772, 0.3861, 0.7166], ["Ge", 0.8172, 0.9275, 0.5229], ["O", 0.106, 0.4639, 0.3086], ["O", 0.5635, 0.5278, 0.7213], ["O", 0.2309, 0.0565, 0.4589], ["O", 0.296, 0.3929, 0.7079], ["Ge", 0.212, 0.3931, 0.7575], ["O", 0.8561, 0.0035, 0.5789], ["O", 0.6615, 0.3554, 0.3839], ["Ge", 0.6699, 0.9734, 0.4267], ["O", 0.5282, 0.8967, 0.2877], ["Ge", 0.796, 0.5343, 0.3767], ["Ge", 0.723, 0.769, 0.3535], ["O", 0.4829, 0.8395, 0.4445], ["O", 0.3412, 0.6313, 0.2589], ["Ge", 0.2043, 0.7075, 0.8473], ["Ge", 0.0301, 0.5079, 0.7178], ["Ge", 0.7541, 0.3035, 0.6889], ["Ge", 0.4343, 0.36, 0.7131], ["Ge", 0.6957, 0.6458, 0.5694], ["O", 0.4414, 0.6942, 0.5336], ["Ge", 0.933, 0.2902, 0.7939], ["O", 0.3792, 0.0185, 0.6245], ["O", 0.7865, 0.1338, 0.8029], ["Ge", 0.2099, 0.4628, 0.2649], ["O", 0.3655, 0.3596, 0.5178], ["Ge", 0.4291, 0.3746, 0.2613], ["Ge", 0.7324, 0.5616, 0.7238], ["O", 0.1284, 0.0582, 0.7298], ["O", 0.0367, 0.6603, 0.7302], ["O", 0.8805, 0.5506, 0.3221], ["O", 0.1761, 0.5662, 0.6806], ["O", 0.127, 0.4812, 0.7662], ["O", 0.7962, 0.6517, 0.2385], ["O", 0.9181, 0.4122, 0.67], ["Ge", 0.4142, 0.6348, 0.5914], ["O", 0.1082, 0.746, 0.6301], ["Ge", 0.381, 0.7505, 0.3049], ["O", 0.0632, 0.7184, 0.2432], ["O", 0.8688, 0.4294, 0.2467], ["O", 0.3796, 0.1611, 0.3785], ["Ge", 0.9617, 0.7588, 0.6367], ["Ge", 0.6526, 0.2419, 0.4395], ["O", 0.7047, 0.1372, 0.7057], ["Ge", 0.6527, 0.6675, 0.2476], ["Ga", 0.983, 0.6979, 0.7859], ["Ge", 0.249, 0.1608, 0.4113], ["Ge", 0.0422, 0.9388, 0.3449], ["O", 0.7153, 0.7538, 0.5207], ["O", 0.0727, 0.3665, 0.4099], ["O", 0.1246, 0.3344, 0.5062], ["O", 0.4547, 0.2006, 0.5662], ["O", 0.4313, 0.9648, 0.5239], ["O", 0.2212, 0.1288, 0.8324], ["Ga", 0.4985, 0.8568, 0.511], ["O", 0.8245, 0.9768, 0.7368], ["Ge", 0.0049, 0.0633, 0.6142], ["O", 0.8767, 0.8792, 0.3257], ["O", 0.368, 0.7435, 0.6196], ["Ge", 0.5169, 0.264, 0.3443], ["O", 0.2774, 0.4055, 0.8149], ["Ge", 0.2315, 0.3359, 0.553], ["O", 0.6592, 0.2552, 0.6343], ["O", 0.1026, 0.0882, 0.376], ["Ge", 0.2384, 0.7277, 0.6587], ["Ge", 0.4694, 0.1198, 0.2464], ["Ge", 0.8996, 0.5927, 0.2585], ["O", 0.4229, 0.2858, 0.6571], ["O", 0.116, 0.3951, 0.2127], ["O", 0.8225, 0.3055, 0.451], ["O", 0.0919, 0.8878, 0.7979], ["O", 0.7257, 0.6354, 0.3846], ["O", 0.995, 0.149, 0.6643], ["O", 0.8695, 0.7251, 0.5835], ["O", 0.5492, 0.9111, 0.7624], ["O", 0.3855, 0.6777, 0.3587], ["O", 0.8045, 0.6377, 0.7771], ["O", 0.3252, 0.8568, 0.7001], ["O", 0.518, 0.5172, 0.2254], ["Ge", 0.3824, 0.8819, 0.7579], ["Ge", 0.7121, 0.0386, 0.7512], ["O", 0.2717, 0.8499, 0.8851], ["O", 0.5982, 0.0819, 0.4151], ["O", 0.3607, 0.0136, 0.7791], ["O", 0.0328, 0.6368, 0.8379], ["O", 0.6054, 0.1433, 0.2115], ["Ge", 0.9939, 0.0854, 0.721], ["O", 0.5457, 0.2708, 0.4717], ["O", 0.5258, 0.4002, 0.3134], ["Ga", 0.5148, 0.347, 0.5241], ["O", 0.6954, 0.9648, 0.4929], ["O", 0.9174, 0.5577, 0.4181], ["O", 0.5336, 0.1566, 0.3049], ["O", 0.317, 0.5629, 0.4505], ["O", 0.0394, 0.8072, 0.3765], ["O", 0.0422, 0.2333, 0.7596], ["O", 0.8449, 0.0873, 0.4138], ["Ge", 0.1993, 0.3918, 0.4506], ["O", 0.2904, 0.3242, 0.4227], ["O", 0.1811, 0.9601, 0.5505], ["O", 0.1416, 0.967, 0.2942], ["O", 0.3303, 0.9605, 0.2332], ["O", 0.1451, 0.1775, 0.5809], ["Ge", 0.1006, 0.9455, 0.4964], ["O", 0.6746, 0.8096, 0.2169], ["O", 0.3005, 0.7431, 0.7955], ["O", 0.0172, 0.9338, 0.643], ["O", 0.0355, 0.7782, 0.4785], ["Ga", 0.9278, 0.398, 0.3049], ["O", 0.2335, 0.5895, 0.8787], ["O", 0.6136, 0.6898, 0.3054], ["Ge", 0.0589, 0.7217, 0.4244], ["O", 0.6578, 0.4879, 0.55], ["O", 0.2117, 0.7293, 0.4215], ["O", 0.2121, 0.3473, 0.9089], ["Ge", 0.4897, 0.1972, 0.6296], ["O", 0.8828, 0.38, 0.7579], ["Ge", 0.1817, 0.4258, 0.8607], ["Ge", 0.9008, 0.2586, 0.4055], ["O", 0.2576, 0.7967, 0.3153], ["H", 0.6854, 0.2278, 0.22], ["H", 0.13, 0.3242, 0.2005], ["H", 0.5758, 0.8786, 0.2629], ["H", 0.7314, 0.8291, 0.189], ["H", 0.0692, 0.9087, 0.8285], ["H", 0.3023, 0.9307, 0.8662], ["H", 0.2777, 0.2263, 0.8309], ["H", 0.1994, 0.2609, 0.8988]]}, "structure_after_r2scan": {"lattice_angstrom": [[11.424, 0.0, 0.0], [-5.712, 9.894, 0.0], [0.0, 0.0, 28.171]], "sites_fractional": [["W", 0.1538, 0.6576, 0.057], ["Se", 0.82, 0.3232, 0.998], ["Se", 0.8204, 0.3232, 0.1167], ["W", 0.3195, 0.9891, 0.0572], ["Se", 0.9866, 0.6566, 0.9978], ["Se", 0.987, 0.6564, 0.1167], ["W", 0.1536, 0.1561, 0.0577], ["Se", 0.8198, 0.8231, 0.9983], ["Se", 0.8204, 0.8234, 0.1162], ["W", 0.3202, 0.49, 0.0572], ["Se", 0.9871, 0.1565, 0.9982], ["Se", 0.987, 0.1572, 0.1168], ["W", 0.4867, 0.823, 0.0573], ["Se", 0.1536, 0.4906, 0.9979], ["Se", 0.1542, 0.4918, 0.1157], ["W", 0.4872, 0.3233, 0.058], ["Se", 0.1533, 0.9898, 0.9979], ["Se", 0.1536, 0.9893, 0.1169], ["W", 0.6527, 0.6558, 0.0575], ["Se", 0.3216, 0.3226, 0.9989], ["Se", 0.3197, 0.3236, 0.1171], ["W", 0.8199, 0.9904, 0.0574], ["Se", 0.4868, 0.6564, 0.9979], ["Se", 0.4859, 0.6562, 0.1167], ["W", 0.6534, 0.1565, 0.0575], ["Se", 0.3207, 0.8234, 0.9978], ["Se", 0.3201, 0.823, 0.1167], ["W", 0.8203, 0.4899, 0.0574], ["Se", 0.4867, 0.1568, 0.9982], ["Se", 0.4854, 0.1554, 0.1162], ["W", 0.9874, 0.8232, 0.0574], ["Se", 0.6531, 0.4894, 0.9983], ["Se", 0.6543, 0.4899, 0.1171], ["W", 0.9871, 0.3237, 0.0572], ["Se", 0.6534, 0.99, 0.9981], ["Se", 0.653, 0.9899, 0.1167], ["O", 0.6662, 0.8417, 0.3935], ["O", 0.8514, 0.2853, 0.3494], ["O", 0.3844, 0.2484, 0.7591], ["O", 0.2846, 0.4733, 0.5928], ["Ge", 0.3538, 0.0198, 0.5617], ["O", 0.8231, 0.6581, 0.6701], ["O", 0.5746, 0.653, 0.6061], ["Ge", 0.2473, 0.0766, 0.7749], ["O", 0.9783, 0.9952, 0.493], ["O", 1.0, 0.3341, 0.8474], ["Ge", 0.3538, 0.705, 0.4162], ["O", 0.4192, 0.2409, 0.2338], ["O", 0.2848, 0.3656, 0.2797], ["Ge", 0.2078, 0.8698, 0.2719], ["O", 0.6791, 0.388, 0.7143], ["Ge", 0.8225, 0.9339, 0.5224], ["O", 0.1155, 0.4797, 0.3099], ["O", 0.5636, 0.5286, 0.7186], ["O", 0.2431, 0.0682, 0.4622], ["O", 0.2936, 0.3922, 0.7077], ["Ge", 0.2098, 0.3937, 0.7574], ["O", 0.8605, 0.0082, 0.5786], ["O", 0.67, 0.3605, 0.3846], ["Ge", 0.6768, 0.9793, 0.4265], ["O", 0.5426, 0.9043, 0.2888], ["Ge", 0.804, 0.5389, 0.3764], ["Ge", 0.732, 0.7733, 0.3552], ["O", 0.4904, 0.8467, 0.444], ["O", 0.3499, 0.639, 0.2589], ["Ge", 0.2026, 0.7065, 0.8457], ["Ge", 0.0342, 0.5092, 0.7144], ["Ge", 0.7578, 0.3056, 0.6876], ["Ge", 0.4324, 0.3607, 0.7125], ["Ge", 0.7, 0.6535, 0.5681], ["O", 0.4438, 0.7006, 0.5319], ["Ge", 0.9255, 0.287, 0.7922], ["O", 0.3815, 0.0211, 0.6233], ["O", 0.7792, 0.1308, 0.8004], ["Ge", 0.2172, 0.4712, 0.2663], ["O", 0.3722, 0.3666, 0.5174], ["Ge", 0.439, 0.384, 0.2631], ["Ge", 0.7328, 0.563, 0.7207], ["O", 0.1314, 0.064, 0.7287], ["O", 0.0353, 0.6601, 0.7258], ["O", 0.8812, 0.5534, 0.3209], ["O", 0.1784, 0.5699, 0.6759], ["O", 0.1322, 0.4888, 0.7624], ["O", 0.8119, 0.6698, 0.2393], ["O", 0.9209, 0.4116, 0.667], ["Ge", 0.4178, 0.6423, 0.59], ["O", 0.1098, 0.7502, 0.6271], ["Ge", 0.3921, 0.76, 0.3041], ["O", 0.0751, 0.726, 0.2448], ["O", 0.8788, 0.4391, 0.2455], ["O", 0.3903, 0.1634, 0.3802], ["Ge", 0.9639, 0.7633, 0.6349], ["Ge", 0.6632, 0.2494, 0.4401], ["O", 0.7066, 0.1376, 0.7028], ["Ge", 0.6638, 0.6771, 0.2488], ["Ga", 0.9857, 0.6998, 0.7822], ["Ge", 0.2601, 0.165, 0.4124], ["Ge", 0.0526, 0.9419, 0.3449], ["O", 0.7185, 0.7603, 0.5192], ["O", 0.0824, 0.3698, 0.4089], ["O", 0.1329, 0.3403, 0.5049], ["O", 0.4558, 0.205, 0.5657], ["O", 0.4399, 0.9753, 0.523], ["O", 0.2226, 0.1285, 0.8317], ["Ga", 0.5046, 0.8649, 0.5104], ["O", 0.8253, 0.9775, 0.7342], ["Ge", 0.0097, 0.0689, 0.6137], ["O", 0.8863, 0.8849, 0.3281], ["O", 0.3719, 0.7521, 0.6175], ["Ge", 0.525, 0.2682, 0.3448], ["O", 0.2702, 0.4018, 0.8149], ["Ge", 0.237, 0.3415, 0.5523], ["O", 0.6605, 0.258, 0.633], ["O", 0.1103, 0.0858, 0.3792], ["Ge", 0.2398, 0.7328, 0.6563], ["Ge", 0.4801, 0.1289, 0.2463], ["Ge", 0.9091, 0.602, 0.2575], ["O", 0.4206, 0.285, 0.6566], ["O", 0.1098, 0.3922, 0.218], ["O", 0.8332, 0.3122, 0.4506], ["O", 0.0955, 0.8904, 0.7951], ["O", 0.7399, 0.6442, 0.3875], ["O", 0.9987, 0.1544, 0.6635], ["O", 0.8746, 0.7363, 0.5811], ["O", 0.5473, 0.9077, 0.7579], ["O", 0.3925, 0.686, 0.3584], ["O", 0.8075, 0.6424, 0.7731], ["O", 0.3216, 0.8592, 0.6987], ["O", 0.5316, 0.5251, 0.227], ["Ge", 0.3815, 0.8826, 0.7564], ["Ge", 0.7104, 0.0363, 0.7482], ["O", 0.2649, 0.8476, 0.8835], ["O", 0.6058, 0.0888, 0.4159], ["O", 0.3654, 0.018, 0.777], ["O", 0.032, 0.6357, 0.8338], ["O", 0.6166, 0.1508, 0.2125], ["Ge", 0.9956, 0.0888, 0.7201], ["O", 0.5579, 0.2808, 0.4721], ["O", 0.5333, 0.4065, 0.3159], ["Ga", 0.5206, 0.3525, 0.524], ["O", 0.7021, 0.9732, 0.4929], ["O", 0.9294, 0.5614, 0.4162], ["O", 0.5425, 0.1622, 0.3054], ["O", 0.3291, 0.5673, 0.4487], ["O", 0.059, 0.8083, 0.372], ["O", 0.0389, 0.235, 0.7586], ["O", 0.8509, 0.0928, 0.4131], ["Ge", 0.2094, 0.3969, 0.4495], ["O", 0.3001, 0.3289, 0.4216], ["O", 0.1822, 0.9566, 0.5499], ["O", 0.1517, 0.9765, 0.294], ["O", 0.3421, 0.9691, 0.2334], ["O", 0.1503, 0.1818, 0.5797], ["Ge", 0.1049, 0.9514, 0.4958], ["O", 0.6797, 0.8214, 0.2222], ["O", 0.3018, 0.7455, 0.7942], ["O", 0.0211, 0.9385, 0.6424], ["O", 0.033, 0.7874, 0.4738], ["Ga", 0.9362, 0.4061, 0.3037], ["O", 0.2302, 0.5883, 0.8771], ["O", 0.6239, 0.6916, 0.3076], ["Ge", 0.0679, 0.7262, 0.4229], ["O", 0.6622, 0.4946, 0.5503], ["O", 0.2209, 0.7343, 0.428], ["O", 0.195, 0.3399, 0.9093], ["Ge", 0.4912, 0.2, 0.6293], ["O", 0.8836, 0.38, 0.7545], ["Ge", 0.1742, 0.4228, 0.8609], ["Ge", 0.91, 0.2649, 0.4045], ["O", 0.2726, 0.8105, 0.3157], ["H", 0.696, 0.238, 0.2184], ["H", 0.13, 0.3302, 0.2016], ["H", 0.5881, 0.8885, 0.2626], ["H", 0.7281, 0.8446, 0.1922], ["H", 0.0845, 0.904, 0.8283], ["H", 0.3159, 0.9307, 0.8659], ["H", 0.28, 0.226, 0.8318], ["H", 0.178, 0.2513, 0.8999]]}, "definitions": "The barrier for holes is the channel's valence edge less the insulator's, and that for electrons is the insulator's conduction edge less the channel's. By our own rule, the glass's valence edge passes over one filled level for every 20 anions, which in oxides usually puts it 0.2 to 0.7 eV under the highest, and with nitrogen can put it further. Its conduction edge passes over up to as many empty levels that are spread over fewer than ten atoms.", "run_times": ["r²SCAN and HSE06 on the channel in our DFT code, 2 runs (3 to 12 atoms): 24 to 45 s each on 16 vCPUs (AMD EPYC, Intel Xeon).", "melt, quench and vibrations of the glass with PET-MAD, 6 runs (115 atoms): 2,161 to 2,364 s each on 4 vCPUs (AMD EPYC).", "r²SCAN relaxation of the glass in our DFT code, 6 runs (115 atoms): 174 to 769 s each on 16 vCPUs (AMD EPYC, Intel Xeon).", "levels of the glass in our DFT code, once with HSE06 and twice with dielectric-dependent PBE0, 6 runs (115 atoms): 509 to 985 s each on 16 vCPUs (AMD EPYC, Intel Xeon).", "melt and quench of the film with PET-MAD, 16 runs (142 atoms): 1,406 to 2,376 s each on 4 vCPUs (AMD EPYC, Intel Xeon).", "relaxation of the sheet on the film with PET-MAD and D3, 16 runs (178 atoms): 425 to 786 s each on 4 vCPUs (AMD EPYC).", "r²SCAN+rVV10 relaxation of the stack in our DFT code, 16 runs (178 atoms): 83 to 462 s each on 16 vCPUs (AMD EPYC, Intel Xeon)."]}